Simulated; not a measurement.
{"formula": "Na2YbCdSb2", "space_group": "Pmc2_1", "property": "piezoelectric response", "method": {"name": "r²SCAN+rVV10, from the Berry phases and stresses of strained cells, the Born charges and the vibrations at Γ, at 0 K, with the response to a field in r²SCAN", "program": "dft", "known_error": "In our tests of r²SCAN on three crystals like wurtzite, d₃₃ was 2 to 20% from the measured one, and a soft crystal's coefficients, or those whose electrons' and atoms' parts largely cancel, can be much further off."}, "notes": ["The coefficients are the independent ones of one domain, in Voigt's notation, with x along a and y in the plane of a and b. e is for a held strain, and d for a free crystal. Both change sign in the inverted crystal.", "The values leave out spin–orbit coupling.", "The remaining notes are on the crystal's structure and ground state.", "r²SCAN binds trivalent Yb too weakly, by about 0.6 eV for each Yb atom beyond its usual error, and divalent YbCl₂ by 0.4, in our tests against measurement.", "r²SCAN puts ytterbium's filled 4f states too high, so the real gap may be much wider than r²SCAN's."], "caution": "Some of these results are doubtful; see the notes after them.", "structure": {"cell": {"a": 4.616, "b": 9.124, "c": 7.695}, "sites": [["Na", "2a", 0, 0.1696, 0], ["Na", "2b", 0.5, 0.0773, 0.316], ["Yb", "2a", 0, 0.4441, 0.3753], ["Cd", "2b", 0.5, 0.313, 0.7116], ["Sb", "2a", 0, 0.1573, 0.5961], ["Sb", "2b", 0.5, 0.3811, 0.0911]], "relaxed_in": "r²SCAN+rVV10", "starting_structure": "a calculated one from the Materials Project"}, "values": {"largest_longitudinal_e_C_per_m2": null, "largest_longitudinal_d_pC_per_N": null, "largest_shear_d_pC_per_N": null, "size_of_hydrostatic_d_pC_per_N": null, "largest_longitudinal_g_mV_m_per_N": null, "largest_thickness_coupling_k2_percent": null, "largest_shear_thickness_coupling_k2_percent": null, "largest_clamped_film_e31f_C_per_m2": null, "largest_harvesting_figure_GPa": null, "e_C_per_m2": null, "d_pC_per_N": null}, "ground_state": {"method": "r²SCAN+rVV10", "program": "dft", "energy_above_hull_meV_per_atom": 0, "magnetic_order": "none"}, "notes_on_the_results": {"notes": ["The numbers that follow are only as calculated, and are too unsure to count as results. In r²SCAN+rVV10 the gap is only 0.09 eV, under our limit of 0.1 eV, below which the response to a field may not be converged.", "Piezoelectric stress coefficients, with x along a and y in the plane of a and b: e₁₅ = 0.14, e₂₄ = 0.35, e₃₁ = 0.29, e₃₂ = 0.22 and e₃₃ = −0.17 C/m². Strain coefficients, for a free crystal, as calculated but too unsure to count: d₁₅ = 5.8, d₂₄ = 17.5, d₃₁ = 4.5, d₃₂ = 3.4 and d₃₃ = −5.4 pC/N.", "Elastic constants, with the atoms free and no field: C₁₁ = 72.0, C₁₂ = 24.0, C₁₃ = 20.7, C₂₂ = 63.9, C₂₃ = 19.0, C₃₃ = 60.4, C₄₄ = 19.8, C₅₅ = 24.5 and C₆₆ = 11.4 GPa.", "The longitudinal e is largest in size along (x, y, z) = (0.00, 0.85, 0.53), at +0.32 C/m². Of that, +0.03 comes from the electrons with the atoms held, and +0.29 from the atoms' shifts, to which the vibration at 97 cm⁻¹ (41% Sb, 33% Yb and 21% Na, by kinetic energy) gives +0.20.", "A plate's most nearly longitudinal thickness vibration has a coupling k² of up to 0.9%, with the plate's normal along (x, y, z) = (0.00, 0.84, 0.54). Along it, the static permittivity with the cell held is 20.6, and the stiffness against stretching is 61 GPa. A shear thickness vibration's k² is up to 3.4%, with the normal along b. Its motion is along (x, y, z) = (0.00, 0.00, 1.00), with an e of 0.35 C/m² in size and a stiffness at zero field of 19.8 GPa. The static permittivity along that normal is 19.7.", "In a film that its substrate holds in the plane, the transverse coefficient e₃₁,f, which is the charge on its faces for a stretch in the plane, is up to 0.40 C/m² in size, with the film's normal along (x, y, z) = (0.00, 0.85, 0.52). With that normal, e₃₁,f is −0.40 C/m² for a stretch along (x, y, z) = (0.00, −0.52, 0.85), against +0.03 for one across that. Of the −0.40, −0.11 comes from the electrons with the atoms held, and −0.29 from the atoms' shifts, to which the vibration at 97 cm⁻¹ (41% Sb, 33% Yb and 21% Na, by kinetic energy) gives −0.27. The harvesting figure e₃₁,f²/ε is up to 0.89 GPa, with the normal along (x, y, z) = (0.00, 0.86, 0.51), where the film's relative permittivity is 20.7.", "In size, the largest longitudinal d is 7.1 pC/N, along (x, y, z) = (0.00, 0.86, 0.52). The largest voltage coefficient g of a plate with electrodes on its faces, which is d over the free crystal's permittivity, both along its normal, is 38.3 mV m/N, along (x, y, z) = (0.00, 0.86, 0.50). The largest shear coefficient of any cut is 17.5 pC/N in size, with the field along b, and the shear in a plane that contains the field. The hydrostatic coefficient, which is the polarisation that an equal pressure on all sides gives, is 2.4 pC/N in size. For a field along the polar axis, in whichever sense gives the larger result, the least of the three principal strain coefficients is −4.5 pC/N.", "The remaining notes are on the crystal's structure and ground state.", "Spin–orbit coupling takes the ground state's density of states at the Fermi level from 0.00 to 3.11 per eV per atom."]}, "run_times": {"this_property": ["r²SCAN+rVV10 finite-difference Γ-point phonons with their ground state (12 atoms, 120 k-points): 48 min on 16 vCPUs (Intel Xeon).", "r²SCAN DFPT permittivity and Born charges with their ground state (12 atoms, 120 k-points, 1,280-point k-mesh for the field's response in a reduced basis): 6.7 min on 16 vCPUs (AMD EPYC).", "r²SCAN DFPT permittivity and Born charges with their ground state (12 atoms, 480 k-points, 3,696-point k-mesh for the field's response in a reduced basis): 30 min on 32 vCPUs (Intel Xeon).", "r²SCAN+rVV10 single point with Berry-phase polarisation, 7 runs (12 atoms, 300 k-points): 81 s to 3.4 min each on 16 vCPUs, summing to 18 min.", "Together these used 35 vCPU-hours."]}}